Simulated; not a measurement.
{"formula": "BiSBr", "space_group": "Pnma", "property": "relaxed structure and ground state", "method": {"name": "rVV10", "program": "VASP 6.6.1", "in_general": "The crystal is relaxed with density functional theory in VASP, a plane-wave PAW code, using rVV10, a nonlocal van der Waals functional, with spin. DFT starts from a learned potential's guess (PET-MAD or PET-OMat) where that lies near the starting structure, and from the starting structure too where the guess goes far. A few collinear magnetic orders are tried wherever a moment survives, and the relaxation keeps the starting symmetry unless such an order lowers it. All this is at 0 K, for perfectly ordered crystals, without zero-point energy, spin–orbit coupling or a Hubbard U. VASP gives the energies, forces and stresses, and our own optimiser moves the atoms and the cell, with the stress corrected for the finite cutoff.", "caveats": ["Spin–orbit coupling, which is left out, may narrow this gap. In our tests on 266 insulators with bismuth, pooled over methods from PBE and r²SCAN to hybrids and G₀W₀, it took 0.45 eV off the gap in the median, and up to 1.7."]}, "values": {"volume_Å3_per_atom": 28.23, "density_g_per_cm3": 6.29, "formation_energy_eV_per_atom": -0.584, "band_gap_eV": 1.78, "least_direct_gap_eV": 1.82, "magnetic_order": "none"}, "structure": {"cell": {"a": 8.297, "b": 4.128, "c": 9.893}, "sites": [["Bi", "4c", 0.1401, 0.25, 0.1321], ["S", "4c", 0.3328, 0.25, 0.4466], ["Br", "4c", 0.009, 0.25, 0.6709]], "relaxed_in": "rVV10", "starting_structure": "a calculated one from the Materials Project", "before_relaxation": {"space_group": "Pnma", "cell": {"a": 8.39, "b": 4.085, "c": 10.011}, "sites": [["Bi", "4c", 0.128, 0.25, 0.1326], ["S", "4c", 0.3347, 0.25, 0.4524], ["Br", "4c", 0.0126, 0.25, 0.6789]]}}, "notes_on_the_results": {"notes": ["Relaxed BiSBr: space group Pnma, 12 atoms in the primitive cell, 28.23 Å³ per atom, 6.29 g/cm³", "Neighbours: Bi has 3 S (1 at 2.67 and 2 at 2.77 Å) and 4 Br (2 at 3.10 and 2 at 3.59 Å) [1 more S at 3.50 Å]. S has 3 Bi (1 at 2.67 and 2 at 2.77 Å). Br has 4 Bi (2 at 3.10 and 2 at 3.59 Å, the nearest two 84° apart).", "The strongest bonds, judged by their lengths, form chains, and the shortest contact between those is S–Br at 3.48 Å.", "Formation energy: −0.584 eV per atom, from rhombohedral Bi (space group R-3m), orthorhombic S₈ (space group Fddd) and solid Br₂ (space group Cmce).", "Magnetism: no moments survive from a start with parallel spins.", "Band gap (rVV10): 1.78 eV, indirect, from a point near k = (0.4, 0, 0) to a point near k = (0.25, 0, 0.33). At their nearest, the two edges' k-points lie 0.24 Å⁻¹ apart. The least direct gap is 1.82 eV, at a point near k = (0.25, 0, 0.33). Spin–orbit coupling, which is left out, may narrow this gap. In our tests on 266 insulators with bismuth, pooled over methods from PBE and r²SCAN to hybrids and G₀W₀, it took 0.45 eV off the gap in the median, and up to 1.7. Here k is in the reciprocal axes of the conventional cell."]}, "run_times": {"this_calculation": ["VASP, rVV10 single point (12 atoms, 16 k-points, spin-polarised, light settings): 52 s on 16 vCPUs (Intel Xeon).", "The learned potential PET-OMat, finite-difference Hessian to precondition DFT's relaxation, 2 runs (12 atoms): 11 to 12 s each on 4 vCPUs (AMD EPYC).", "VASP, rVV10 relaxation, 2 runs (12 atoms): 3.5 min (72 k-points, 3 steps) and 3.6 min (16 k-points, 6 steps) on 16 vCPUs (Intel Xeon).", "VASP, rVV10 single point with band energies (12 atoms, 36 k-points, bands at 109 k-points): 2.9 min on 16 vCPUs (Intel Xeon).", "Together these used 2.9 vCPU-hours."]}}